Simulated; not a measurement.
{"formula": "CaSc6Se8", "space_group": "Fm-3m", "property": "Bader charges", "method": {"name": "r²SCAN, with Bader's analysis of the density", "program": "our DFT code", "known_error": "In our tests on over 100 crystals, our DFT code's and VASP's mean charges of an element differed by 0.01 e in the median, and by about 0.3 e at most, in perchlorates, where our DFT code's match a calculation with all the electrons."}, "notes": ["Sites are numbered by element in the order of the structure's list, and are given only where an element's atoms differ by 0.05 e or more.", "A Bader charge is not an oxidation state: in a salt it's usually smaller, and in an alloy it also counts how the atoms share the space.", "Our own script averages the atoms' charges, and gives any maximum of the density on a bond between two like atoms of a non-metal or metalloid to those atoms.", "Electrons between the atoms, as in an electride, count as an atom's unless the density has a maximum there."], "structure": {"cell": {"a": 10.945}, "sites": [["Ca", "4a", 0, 0, 0], ["Sc", "24d", 0, 0.25, 0.25], ["Se", "8c", 0.25, 0.25, 0.25], ["Se", "24e", 0.2593, 0, 0]], "relaxed_in": "r²SCAN", "starting_structure": "a calculated one from the Alexandria database"}, "values": {"mean_charges_e": {"Ca": 1.41, "Sc": 1.67, "Se": -1.43}, "charges_of_unlike_sites_e": {"Se1": -1.54, "Se2": -1.39}, "mean_basin_volumes_Å3": {"Ca": 12.4, "Sc": 11.4, "Se": 30.9}}, "ground_state": {"method": "r²SCAN", "program": "our DFT code", "energy_above_hull_meV_per_atom": 56, "magnetic_order": "none"}, "run_times": {"this_property": ["Our DFT code, r²SCAN single point with Bader charges (15 atoms, 7×7×7 k-mesh): 41 s on 4 vCPUs (Intel Xeon)."]}}